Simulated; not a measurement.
{"series": "La in place of the oxide's cation, in a stack of orthorhombic Hf₀.₅Zr₀.₅O₂ between TiN(111) electrodes with 5.6 more O per nm², by its depth", "what_changes": "its depth", "about": "These values are gathered from the members' own records, and the series may have further members that aren't given here. A pair of members is compared in the methods that have both. The methods disagree on it if two put it in opposite orders, each by more than any stated margin, and it's otherwise too close to tell if one is within that margin. Signs are counted likewise. A percentage is null where the mean size is within the margin. Agreement between methods doesn't show that they're right.", "quantities": [{"quantity": "the formation energy at the electrode's Fermi level, with atoms from their elements, in eV", "methods_and_checks": ["Plane-wave PAW DFT, with waves that fade out about a cutoff of 510 eV and end at 561, a shifted 2×2×1 k-mesh and 0.2 eV of Gaussian smearing, extrapolated to none. The meta-GGA r²SCAN relaxed all the atoms, and so did the screened hybrid HSE06 for a defect that was put over 3.5 Å into the oxide. The other values, with the meta-GGA LAK's and the GGA PBEsol's, are single points on r²SCAN's structures. Each functional's last run had a search for lower electronic states, and a free spin unless a note says otherwise. A hybrid gives the oxide the widest gap of these, and is the least suited to the metal. Against 10 measured barriers for electrons, in stacks with stoichiometric interfaces, HSE06 was 1.34 eV off on average (42% of their size), mostly too low. That failed our check, as it did no better between like cases than predicting no change. Against 8 measured barriers for electrons, in stacks with oxidised interfaces, HSE06 was 0.80 eV off on average (25% of their size), mostly too low. That failed our check, as it did no better between like cases than predicting no change. A defect's shift of the barrier had the measured sign in 9 of 9 cases in HSE06, as a median over sites, though 7 of those medians were under 0.1 eV. No formation energy or size of a shift was checked. The cell is neutral, so any charge on the defect comes from the electrodes, whose Fermi level sets it. Every value is for this cell's 6.3 × 10¹³ defects per cm², with no correction to a lone defect. Inside the oxide that density favours smaller charges, lowers a positive defect's levels and raises a negative one's. No value has vibrations or temperature. The oxide's first layer at interface 1 is polarised the other way, which makes a head-to-head wall about 5 Å in, with an extra O atom. The Zr atoms at the head-to-head wall can trap electrons, which then count in the charge state of a defect beside them."], "members": [{"member": "2.8 Å from the electrode's outer plane at interface 1, where Hf163 had seven O", "note": "In LAK, r²SCAN and PBEsol the oxide's inner atoms hold a little charge at the Fermi level, in the tails of the electrode's states or in states of their own. The clean oxide has filled states of its own in its gap, 1.1 eV under the Fermi level in r²SCAN. With a free spin HSE06 makes a false magnet of this electrode (0.19 μB on its average atom), so its values here have no spin.", "HSE06": -0.76, "LAK": -0.42, "r²SCAN": -0.64, "PBEsol": -0.78}, {"member": "5.2 Å from the electrode's outer plane at interface 1, in the orthorhombic Hf₀.₅Zr₀.₅O₂, where Zr189 had seven O", "note": "Its charge state is −1 in HSE06, LAK and r²SCAN. In LAK and r²SCAN the oxide's inner atoms hold a little charge at the Fermi level, in the tails of the electrode's states or in states of their own. The clean oxide has filled states of its own in its gap, 1.1 eV under the Fermi level in r²SCAN. With a free spin HSE06 makes a false magnet of this electrode (0.19 μB on its average atom), so its values here have no spin.", "HSE06": -0.66, "LAK": -0.32, "r²SCAN": -0.56}, {"member": "7.7 Å from the electrode's outer plane at interface 1, in the orthorhombic Hf₀.₅Zr₀.₅O₂, where Hf234 had seven O", "note": "Its charge state is −1 in HSE06 and r²SCAN and −2 in LAK. In LAK and r²SCAN the oxide's inner atoms hold a little charge at the Fermi level, in the tails of the electrode's states or in states of their own. In r²SCAN charge −2 is only 0.04 eV higher, and may well be the lower for a lone defect. The clean oxide has filled states of its own in its gap, 1.1 eV under the Fermi level in r²SCAN. With a free spin HSE06 makes a false magnet of this electrode (0.19 μB on its average atom), which its values here include. In HSE06 the spins of far atoms differ from the clean stack's, which adds noise to that energy.", "HSE06": 0.29, "LAK": 0.59, "r²SCAN": 0.4}, {"member": "2.9 Å from the electrode's outer plane at interface 2, where Zr342 had six O", "note": "In LAK, r²SCAN and PBEsol the oxide's inner atoms hold a little charge at the Fermi level, in the tails of the electrode's states or in states of their own. The clean oxide has filled states of its own in its gap, 1.1 eV under the Fermi level in r²SCAN. With a free spin HSE06 makes a false magnet of this electrode (0.19 μB on its average atom), so its values here have no spin.", "HSE06": -0.51, "LAK": -0.2, "r²SCAN": -0.42, "PBEsol": -0.58}], "agreement": {"margin": 0.05, "all methods": {"on_each_member's_sign": {"agree": 4, "disagree": 0}, "on_each_pair's_order": {"agree": 6, "disagree": 0}}, "LAK against HSE06": {"on_each_member's_sign": {"agree": 4, "disagree": 0}, "on_each_pair's_order": {"agree": 6, "disagree": 0}, "mean_difference": 0.323, "mean_absolute_difference_as_percent_of_the_mean_size": 58.1, "mean_absolute_difference_in_changes_between_members_as_percent_of_their_mean_size": 4.5}, "r²SCAN against HSE06": {"on_each_member's_sign": {"agree": 4, "disagree": 0}, "on_each_pair's_order": {"agree": 6, "disagree": 0}, "mean_difference": 0.105, "mean_absolute_difference_as_percent_of_the_mean_size": 18.9, "mean_absolute_difference_in_changes_between_members_as_percent_of_their_mean_size": 3.0}, "PBEsol against HSE06": {"on_each_member's_sign": {"agree": 2, "disagree": 0}, "on_each_pair's_order": {"agree": 1, "disagree": 0}, "mean_difference": -0.045, "mean_absolute_difference_as_percent_of_the_mean_size": 7.1, "mean_absolute_difference_in_changes_between_members_as_percent_of_their_mean_size": 20.0}}}, {"quantity": "the shift of the electron barrier at the nearer interface, in eV", "methods_and_checks": ["Plane-wave PAW DFT, with waves that fade out about a cutoff of 510 eV and end at 561, a shifted 2×2×1 k-mesh and 0.2 eV of Gaussian smearing, extrapolated to none. The meta-GGA r²SCAN relaxed all the atoms, and so did the screened hybrid HSE06 for a defect that was put over 3.5 Å into the oxide. The other values, with the meta-GGA LAK's and the GGA PBEsol's, are single points on r²SCAN's structures. Each functional's last run had a search for lower electronic states, and a free spin unless a note says otherwise. A hybrid gives the oxide the widest gap of these, and is the least suited to the metal. Against 10 measured barriers for electrons, in stacks with stoichiometric interfaces, HSE06 was 1.34 eV off on average (42% of their size), mostly too low. That failed our check, as it did no better between like cases than predicting no change. Against 8 measured barriers for electrons, in stacks with oxidised interfaces, HSE06 was 0.80 eV off on average (25% of their size), mostly too low. That failed our check, as it did no better between like cases than predicting no change. A defect's shift of the barrier had the measured sign in 9 of 9 cases in HSE06, as a median over sites, though 7 of those medians were under 0.1 eV. No formation energy or size of a shift was checked. The cell is neutral, so any charge on the defect comes from the electrodes, whose Fermi level sets it. Every value is for this cell's 6.3 × 10¹³ defects per cm², with no correction to a lone defect. Inside the oxide that density favours smaller charges, lowers a positive defect's levels and raises a negative one's. No value has vibrations or temperature. The oxide's first layer at interface 1 is polarised the other way, which makes a head-to-head wall about 5 Å in, with an extra O atom. The Zr atoms at the head-to-head wall can trap electrons, which then count in the charge state of a defect beside them."], "members": [{"member": "2.8 Å from the electrode's outer plane at interface 1, where Hf163 had seven O", "note": "In LAK, r²SCAN and PBEsol the oxide's inner atoms hold a little charge at the Fermi level, in the tails of the electrode's states or in states of their own. The clean oxide has filled states of its own in its gap, 1.1 eV under the Fermi level in r²SCAN. With a free spin HSE06 makes a false magnet of this electrode (0.19 μB on its average atom), so its values here have no spin.", "HSE06": 0.14, "LAK": 0.1, "r²SCAN": 0.1, "PBEsol": 0.08}, {"member": "2.9 Å from the electrode's outer plane at interface 2, where Zr342 had six O", "note": "In LAK, r²SCAN and PBEsol the oxide's inner atoms hold a little charge at the Fermi level, in the tails of the electrode's states or in states of their own. The clean oxide has filled states of its own in its gap, 1.1 eV under the Fermi level in r²SCAN. With a free spin HSE06 makes a false magnet of this electrode (0.19 μB on its average atom), so its values here have no spin.", "HSE06": 0.16, "LAK": 0.13, "r²SCAN": 0.14, "PBEsol": 0.12}], "agreement": {"margin": 0.02, "all methods": {"on_each_member's_sign": {"agree": 2, "disagree": 0}, "on_each_pair's_order": {"agree": 0, "disagree": 0, "too_close_to_tell": 1}}, "LAK against HSE06": {"on_each_member's_sign": {"agree": 2, "disagree": 0}, "on_each_pair's_order": {"agree": 0, "disagree": 0, "too_close_to_tell": 1}, "mean_difference": -0.035, "mean_absolute_difference_as_percent_of_the_mean_size": 23.3, "mean_absolute_difference_in_changes_between_members_as_percent_of_their_mean_size": null}, "r²SCAN against HSE06": {"on_each_member's_sign": {"agree": 2, "disagree": 0}, "on_each_pair's_order": {"agree": 0, "disagree": 0, "too_close_to_tell": 1}, "mean_difference": -0.03, "mean_absolute_difference_as_percent_of_the_mean_size": 20.0, "mean_absolute_difference_in_changes_between_members_as_percent_of_their_mean_size": null}, "PBEsol against HSE06": {"on_each_member's_sign": {"agree": 2, "disagree": 0}, "on_each_pair's_order": {"agree": 0, "disagree": 0, "too_close_to_tell": 1}, "mean_difference": -0.05, "mean_absolute_difference_as_percent_of_the_mean_size": 33.3, "mean_absolute_difference_in_changes_between_members_as_percent_of_their_mean_size": null}}}]}